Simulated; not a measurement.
{"material": "amorphous SiO₂/largely crystalline HfO₂ with an oxide layer of 50% Hg and 50% Sc", "family": "dipole layers between amorphous silica and largely crystalline hafnia", "design": {"dopant": "Sc", "codopant": "Hg", "share": 50}, "added_cations_1e14_per_cm2": {"Hg": 3.63, "Sc": 3.63}, "method": "Learned potentials made this structure. NEP89 quenched the two films, and PET-MAD relaxed them, and then, with every mass set to 25 u, melted the middle of the stack at 5000 K, held it at 3200 K for 4.5 ps, cooled it to 1400 K in 9 ps and then to 100 K, and relaxed it. r²SCAN at 500 eV (PAW, Γ point, dipole correction) then relaxed it for up to 12 steps, towards 0.12 eV/Å. Atoms tagged 0 stayed where the potentials put them, and those tagged 2 moved as one body. The undoped stacks' and crystalline oxides' values were calculated beforehand in the DFT code, with the same PAW files. A threshold shift is the vacuum step of a blank, which is the same stack with a layer of HfO₂, less this stack's.", "check_against_measurements": "This method missed its check: for six elements, differences between mean shifts were 0.32 V off, where 0.25 was allowed and predicting no change gives 0.44. That supports a large change's direction, and not its size. The other quantities are unchecked. No measured shift was compared for Hg. Measured with Sc alone, in other stacks: −0.05 V for a whole film of its oxide, with fixed charge taken out (Adachi et al., ECS Transactions 11(4), 157, 2007).", "limits": "There is no silicon channel, gate metal or fixed charge, and the layer was put at the interface by hand. The potentials have no explicit long-range electrostatics. PET-MAD's energies favour large dipoles more than r²SCAN's do, so it probably exaggerates differences between layers. The slab's free faces can set its gap. The melt's height is fixed by an assumed volume for each oxide, which the added thickness mostly repeats.", "note": "This is one small glass. Its step scatters from glass to glass by 0.6 to 1.2 V, depending on the layer, so only the mean of many is a prediction. A state's shares are as the DFT code divides it among the atoms, and another division would give other shares.", "zero_of_the_shifts": "The blank only adds HfO₂ to HfO₂, which should shift nothing, yet its vacuum step lies 0.26 ± 0.05 V from that of the stack with no layer, for an unknown cause. So the zero of these shifts is unsure by about that much, and those from the blank were mostly more negative than the measured ones.", "r2SCAN": {"vacuum_step_hafnia_less_silica_eV": -0.808, "slab_gap_eV": 2.317, "highest_filled_state_shares": {"Si": 0.0, "O": 0.89, "Hf": 0.02, "Sc": 0.01, "Hg": 0.07}, "lowest_empty_state_shares": {"Si": 0.03, "O": 0.43, "Hf": 0.0, "Sc": 0.01, "Hg": 0.52}, "threshold_shift_V": -0.72, "largest_force_left_eV_per_angstrom": 0.939, "dopants": {"Hg": {"effective_coordination_number": 2.82, "oxygen_bond_angstrom": 2.104, "share_of_its_oxygens_on_Si": 0.36, "share_of_its_oxygens_on_Hf": 0.55}, "Sc": {"effective_coordination_number": 4.63, "oxygen_bond_angstrom": 2.068, "share_of_its_oxygens_on_Si": 0.32, "share_of_its_oxygens_on_Hf": 0.79}}, "Si_O_Si_bridges": 40, "oxygens_on_one_Si": 16, "O_O_bonds": 0}, "structure_from_the_learned_potentials": {"cell_angstrom": [10.5, 10.5, 29.0], "elements": "Si O O O O O O O O O Si O Si O O Si Si Si O O O O Si O O O O O Si O O Si O O O Si Si O O O O O O O O Si O Si O O Si Si Si O Si Si Si Si O O Si O O Si O O O Si O O Si O O O Hf Hf Hf O O Hf Hf O O O O Hf O O O Hf O O Hf O O O Hf O O Hf Hf Hf O Hf O O O O Hf O Hf O O O Hf Hf O O O O Hf O Hf O Hf O O O O Hf O O O O O O O Hf O O O O Hf Hf O O O Sc O O O Sc Sc Hg O Hg O Hg Sc Hg O O", "tags": "101111111000101100001001001001001111110001001000101111111000110011000111211211111111222211121212121221211221222221112122212122121222112111211222111111111111111111", "positions_angstrom": [[8.415, 2.417, 16.792], [1.604, 3.578, 8.672], [9.114, 1.32, 10.004], [1.438, 2.584, 11.077], [9.346, 1.202, 16.24], [8.444, 9.578, 9.765], [5.56, 0.232, 13.319], [6.002, 4.576, 10.047], [5.296, 9.618, 10.858], [5.848, 6.997, 9.034], [1.526, 3.075, 7.138], [8.261, 9.441, 5.407], [5.186, 0.087, 16.826], [1.726, 1.472, 7.073], [9.581, 7.367, 11.807], [9.968, 6.608, 10.372], [8.939, 3.014, 6.054], [4.393, 4.19, 7.08], [9.164, 0.213, 7.53], [5.529, 4.785, 6.022], [3.536, 1.036, 10.32], [5.599, 0.946, 6.236], [9.341, 0.075, 5.913], [9.368, 8.221, 14.158], [7.541, 5.536, 7.592], [2.897, 3.779, 6.475], [3.76, 2.838, 12.365], [0.413, 10.182, 5.651], [8.28, 0.438, 8.851], [1.853, 7.136, 12.106], [4.138, 5.215, 8.313], [7.196, 8.347, 6.04], [10.467, 5.017, 10.423], [7.089, 8.535, 12.568], [0.565, 10.005, 10.354], [9.547, 10.373, 10.722], [1.369, 8.924, 9.441], [5.299, 3.914, 14.259], [1.435, 9.415, 7.891], [3.192, 10.084, 6.003], [8.231, 4.339, 5.35], [9.221, 10.013, 12.247], [5.116, 2.912, 7.776], [6.744, 0.899, 8.566], [8.536, 6.649, 9.635], [7.1, 5.345, 6.032], [7.702, 2.66, 7.077], [7.386, 6.855, 8.536], [2.899, 8.958, 9.951], [7.171, 6.848, 5.352], [1.283, 3.999, 10.216], [5.0, 5.743, 9.628], [2.782, 1.754, 11.603], [4.66, 1.225, 15.773], [4.096, 10.059, 9.84], [8.715, 8.497, 12.725], [5.644, 9.324, 12.446], [1.708, 10.411, 6.634], [7.702, 8.119, 7.569], [9.097, 1.572, 5.262], [3.829, 3.894, 13.624], [3.474, 5.365, 13.103], [4.488, 10.1, 8.232], [6.295, 1.896, 7.374], [0.587, 7.497, 9.558], [7.861, 8.092, 17.829], [5.653, 8.899, 6.057], [4.717, 10.113, 6.623], [10.487, 3.394, 6.564], [2.483, 4.893, 10.74], [2.981, 6.075, 11.737], [4.254, 6.529, 10.84], [4.698, 5.921, 23.738], [2.344, 7.753, 17.828], [3.564, 10.276, 14.209], [6.137, 9.424, 22.211], [2.974, 2.432, 16.472], [5.015, 0.552, 18.405], [1.899, 3.983, 17.488], [3.291, 0.715, 19.694], [2.057, 5.884, 16.568], [2.558, 0.599, 12.718], [6.233, 2.618, 20.107], [6.156, 5.722, 20.17], [2.256, 5.923, 23.687], [0.887, 2.423, 22.206], [9.949, 9.422, 23.738], [5.022, 0.674, 21.92], [4.548, 3.468, 17.291], [8.557, 9.93, 16.954], [6.554, 9.434, 20.148], [10.271, 7.673, 21.923], [1.833, 9.582, 16.678], [5.023, 7.672, 21.925], [5.174, 7.557, 18.589], [10.272, 4.174, 21.922], [3.345, 7.519, 19.533], [2.256, 2.423, 23.679], [1.218, 6.057, 14.873], [8.803, 4.171, 23.315], [6.14, 2.422, 22.216], [5.069, 4.086, 19.183], [9.949, 5.922, 23.738], [7.071, 7.505, 19.529], [0.695, 9.522, 20.105], [5.022, 4.171, 21.924], [2.298, 0.67, 21.724], [10.427, 9.236, 16.869], [0.888, 5.923, 22.212], [2.257, 9.426, 23.684], [3.55, 4.17, 23.312], [7.508, 2.425, 23.694], [7.55, 4.168, 21.731], [8.81, 10.282, 18.883], [1.924, 4.148, 19.557], [8.172, 4.142, 19.475], [7.55, 0.678, 21.731], [0.985, 2.421, 20.119], [7.549, 7.672, 21.73], [4.698, 9.422, 23.735], [3.55, 0.671, 23.31], [2.112, 0.703, 18.125], [6.137, 5.921, 22.214], [4.095, 6.133, 16.303], [3.552, 7.671, 23.313], [7.507, 9.426, 23.684], [8.674, 6.082, 19.575], [2.3, 4.174, 21.725], [9.164, 3.491, 17.766], [8.802, 7.672, 23.314], [9.951, 2.421, 23.735], [10.271, 0.672, 21.92], [7.316, 1.461, 17.611], [2.805, 3.47, 14.838], [4.698, 2.42, 23.738], [3.568, 2.756, 19.717], [4.085, 9.386, 16.43], [7.153, 0.841, 19.539], [7.508, 5.924, 23.687], [3.658, 9.35, 20.095], [6.758, 4.401, 18.094], [2.3, 7.672, 21.729], [0.887, 9.423, 22.21], [8.803, 0.672, 23.314], [6.521, 9.764, 16.377], [0.171, 6.306, 17.345], [3.555, 5.428, 19.396], [10.344, 0.831, 19.628], [2.185, 0.76, 15.578], [4.417, 8.631, 13.26], [1.096, 5.86, 20.123], [5.411, 7.59, 16.57], [0.865, 7.584, 13.758], [6.66, 3.354, 11.548], [6.836, 6.274, 15.913], [6.885, 2.023, 13.767], [8.764, 2.135, 19.949], [10.395, 7.688, 19.095], [5.943, 4.46, 16.068], [8.828, 6.204, 16.486], [2.072, 8.854, 14.786], [7.577, 3.175, 15.617]]}, "structure_after_r2SCAN": {"cell_angstrom": [10.5, 10.5, 29.0], "elements": "Si O O O O O O O O O Si O Si O O Si Si Si O O O O Si O O O O O Si O O Si O O O Si Si O O O O O O O O Si O Si O O Si Si Si O Si Si Si Si O O Si O O Si O O O Si O O Si O O O Hf Hf Hf O O Hf Hf O O O O Hf O O O Hf O O Hf O O O Hf O O Hf Hf Hf O Hf O O O O Hf O Hf O O O Hf Hf O O O O Hf O Hf O Hf O O O O Hf O O O O O O O Hf O O O O Hf Hf O O O Sc O O O Sc Sc Hg O Hg O Hg Sc Hg O O", "tags": "101111111000101100001001001001001111110001001000101111111000110011000111211211111111222211121212121221211221222221112122212122121222112111211222111111111111111111", "positions_angstrom": [[8.396, 1.807, 16.458], [1.604, 3.578, 8.672], [9.106, 1.283, 10.038], [1.312, 2.459, 11.001], [9.14, 0.526, 15.78], [8.43, 9.55, 9.74], [5.648, 0.129, 12.903], [6.049, 4.603, 10.111], [5.294, 9.436, 10.653], [5.848, 6.997, 9.034], [1.526, 3.075, 7.138], [8.261, 9.441, 5.407], [5.255, -0.468, 16.501], [1.726, 1.472, 7.073], [9.618, 7.254, 11.872], [9.953, 6.55, 10.369], [8.939, 3.014, 6.054], [4.393, 4.19, 7.08], [9.164, 0.213, 7.53], [5.529, 4.785, 6.022], [3.445, 0.91, 10.225], [5.599, 0.946, 6.236], [9.341, 0.075, 5.913], [9.138, 8.166, 14.205], [7.541, 5.536, 7.592], [2.897, 3.779, 6.475], [3.622, 2.66, 12.222], [0.413, 10.182, 5.651], [8.28, 0.438, 8.851], [1.827, 6.987, 12.059], [4.138, 5.215, 8.313], [7.196, 8.347, 6.04], [10.442, 4.964, 10.42], [7.093, 8.334, 12.341], [0.548, 9.945, 10.355], [9.526, 10.318, 10.709], [1.332, 8.872, 9.413], [5.385, 3.588, 13.818], [1.435, 9.415, 7.891], [3.192, 10.084, 6.003], [8.231, 4.339, 5.35], [9.196, 9.91, 12.235], [5.116, 2.912, 7.776], [6.744, 0.899, 8.566], [8.496, 6.637, 9.685], [7.1, 5.345, 6.032], [7.702, 2.66, 7.077], [7.386, 6.855, 8.536], [2.861, 8.832, 9.917], [7.171, 6.848, 5.352], [1.23, 3.915, 10.206], [5.003, 5.743, 9.593], [2.639, 1.581, 11.477], [4.688, 0.67, 15.442], [4.038, 9.947, 9.771], [8.677, 8.402, 12.68], [5.667, 9.132, 12.203], [1.708, 10.411, 6.634], [7.702, 8.119, 7.569], [9.097, 1.572, 5.262], [3.75, 3.647, 13.498], [3.525, 5.179, 13.054], [4.488, 10.1, 8.232], [6.295, 1.896, 7.374], [0.532, 7.453, 9.535], [7.81, 7.465, 17.378], [5.653, 8.899, 6.057], [4.717, 10.113, 6.623], [10.487, 3.394, 6.564], [2.462, 4.745, 10.76], [2.961, 5.939, 11.722], [4.234, 6.427, 10.841], [4.804, 5.275, 23.369], [2.447, 7.09, 17.474], [3.447, 9.96, 13.983], [6.242, 8.778, 21.842], [3.036, 1.896, 16.381], [5.092, -0.049, 18.08], [1.951, 3.401, 17.22], [3.422, 0.074, 19.426], [2.177, 5.286, 16.244], [2.444, 0.413, 12.572], [6.35, 2.017, 19.739], [6.287, 5.063, 19.81], [2.362, 5.277, 23.318], [0.992, 1.777, 21.837], [10.054, 8.777, 23.369], [5.128, 0.028, 21.551], [4.683, 2.896, 16.948], [8.716, 9.104, 16.338], [6.694, 8.801, 19.758], [10.376, 7.027, 21.554], [1.984, 9.005, 16.517], [5.129, 7.026, 21.556], [5.252, 6.916, 18.285], [10.378, 3.528, 21.553], [3.372, 6.847, 19.238], [2.362, 1.778, 23.31], [1.3, 5.735, 14.6], [8.908, 3.526, 22.946], [6.245, 1.777, 21.847], [5.186, 3.473, 18.855], [10.054, 5.277, 23.369], [7.143, 6.877, 19.16], [0.739, 8.868, 19.712], [5.128, 3.526, 21.555], [2.403, 0.025, 21.355], [10.609, 8.502, 16.511], [0.993, 5.278, 21.843], [2.362, 8.781, 23.316], [3.656, 3.525, 22.943], [7.613, 1.78, 23.325], [7.656, 3.523, 21.362], [8.885, 9.76, 18.268], [2.014, 3.527, 19.269], [8.239, 3.505, 19.121], [7.655, 0.032, 21.362], [1.061, 1.791, 19.751], [7.655, 7.027, 21.361], [4.803, 8.776, 23.366], [3.656, 0.025, 22.941], [2.183, 0.097, 17.886], [6.242, 5.276, 21.845], [4.3, 5.532, 15.999], [3.657, 7.025, 22.944], [7.612, 8.78, 23.316], [8.771, 5.444, 19.176], [2.406, 3.529, 21.357], [9.225, 2.861, 17.366], [8.907, 7.026, 22.945], [10.056, 1.776, 23.366], [10.376, 0.026, 21.551], [7.199, 1.112, 17.302], [2.92, 3.18, 14.792], [4.803, 1.774, 23.369], [3.647, 2.131, 19.262], [4.147, 8.823, 16.17], [7.27, 0.212, 19.104], [7.613, 5.278, 23.318], [3.746, 8.695, 19.713], [6.845, 3.916, 17.703], [2.405, 7.027, 21.36], [0.993, 8.777, 21.841], [8.908, 0.026, 22.946], [6.59, 9.257, 15.99], [0.279, 5.601, 17.039], [3.676, 4.796, 19.073], [10.402, 0.19, 19.244], [2.199, 0.323, 15.419], [4.48, 8.46, 13.055], [1.248, 5.288, 19.755], [5.592, 7.086, 16.306], [0.77, 7.307, 13.68], [6.15, 4.058, 11.963], [6.994, 5.756, 15.452], [6.8, 1.293, 14.001], [8.856, 1.498, 19.576], [10.438, 7.035, 18.779], [5.98, 4.071, 15.828], [8.938, 5.505, 16.183], [2.092, 8.518, 14.519], [7.636, 2.653, 15.226]]}, "run_times": ["melt and quench of 2 cells with the learned potential PET-MAD, 64 runs (162 atoms): 2,800 to 8,957 s each on 4 vCPUs (AMD EPYC, Intel Xeon).", "r²SCAN relaxation, 122 runs (162 atoms): 133 to 1,452 s each on 16 vCPUs (AMD EPYC, Intel Xeon).", "HSE06 single point, 2 runs (162 atoms): 422 to 810 s each on 16 vCPUs (AMD EPYC, Intel Xeon)."]}